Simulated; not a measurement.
{"property": "capture of carriers at a defect's level", "host": "zinc-blende InP", "formula": "InP", "space_group": "F-43m", "defect": "Cr on a site of In", "symbol": "Cr_In", "level": "(0/-1)", "series": ["Capture at the levels of Cr_In in zinc-blende InP", "Capture at the (0/-1) level of Cr_In in zinc-blende InP, alone and with a neighbouring defect", "Capture at the (0/-1) level of defects on a site of In in zinc-blende InP", "Capture at the (0/-1) level of Cr on a cation's site, in several hosts"], "method": "Every value is calculated by DFT, and not measured, in our plane-wave PAW DFT code. Each is under its method's name: the screened hybrid HSE06; DD-r²SCAN, which is r²SCAN with a share of 1/ε∞ = 0.103 of unscreened exact exchange; the middle-range hybrid HISS; or plain r²SCAN, whose gap is too narrow. The cell has 216 sites, on r²SCAN's lattice, with one mean-value k-point and smooth cutoffs centred on 390 eV (HSE06 and HISS) and 480 eV (DD-r²SCAN and r²SCAN). Each charge's start came from a search of many sites, shapes and spins in r²SCAN and HSE06. HSE06 relaxed those starts. To find two states that a downhill path joins, one charge's structure is then given the other charge and relaxed. Each method relaxed both states at those spins, and followed each along the line through the minima, with closed shells kept unpolarised. Lower electronic states were searched for at both minima's structures, and not at the other points. The points take a looser SCF tolerance than the default, which moved a test's energy by under 0.2 meV. Where the carrier leaves its orbital on the defect, the difference of the two curves is extended as a straight line. Levels have Kumagai and Oba's correction (Phys. Rev. B 89, 195205), and count from that method's own band edges. The ions beyond the cell are added, as a second vibration that a point charge displaces, to the relaxation energies, Huang–Rhys factors, light, barriers and cross-sections. Cross-sections follow Alkauskas, Yan and Van de Walle (Phys. Rev. B 90, 075202), on each method's anharmonic curves. All take HSE06's electron–phonon coupling with the bands within 26 meV of the edge, uncorrected for the cell's charge, and a point charge's Sommerfeld factor at HSE06's harmonic mean mass. That analysis is by our own code. There is no spin–orbit coupling, dispersion term, vibrational entropy or narrowing of the gap by vibrations.", "lab_check": {"result": "This kind missed most of the marks that were set before it was compared with measurements. Only its levels passed. The figures are HSE06's, mostly for Si, Ge and GaN, and no gate oxide or silicon nitride was checked.", "levels": "Passed in HSE06 and DD-r²SCAN, and missed in the other two. 55 of 57 were found, and missed by 0.13 eV on average (10% of the gap), and by up to 0.67. DD-r²SCAN's missed by 0.13, HISS's by 0.18 and r²SCAN's by 0.28. Differences within a host missed by 0.14 eV, which is 90% of their mean size, though those over 0.2 eV had the right sign in 93% of pairs. The only three in oxides (Ga₂O₃ and ZnO) were all about 0.4 eV too shallow (34 to 71% of their depth). HSE06's gaps of GaN and AlN are 8% too narrow, and the other hybrids' 5 to 16% too wide. Oxides' gaps may be further off.", "relaxation_energies": "Missed. 20 were too large by 0.17 eV on average (53% of the measured mean), as an offset and not a factor, and the other hybrids' were larger still. In GaN about 0.07 eV of that comes from how the measured ones are defined. Changes within a host were good to 28%, and those over 0.1 eV had the right sign in 96% of pairs. Ten phonon energies were 37% too low, largely as they leave out the ions beyond the cell.", "light": "Missed. All 16 energies were too low, by 0.45 eV on average (17%; DD-r²SCAN's missed by 12% and HISS's by 11%) and by up to 1.3 in ZnO, though changes over 0.2 eV within a host all had the right sign. Ten widths in GaN were within 11% on average, but their order was unreliable.", "cross_sections": "Missed badly. 30 of 44 got a value. The 16 that release under three times their relaxation energy were off by a median factor of 10, and by up to 10⁵. The other 14 were off by a median factor of about 6,000, and by up to 10¹⁰ or more, nearly all too low, as were all 7 at attractive centres.", "barriers": "Missed. The cross-sections' own had a value for only 11, which missed by 0.02 eV on average, or as much as their size. Of the 16 classical barriers on the curves, 8 were under 0.1 eV, and the rest were 0.12 to 2.3 eV. So a high barrier or a small cross-section here doesn't show that the real capture is slow."}, "known_error": "A random sample, of 69 levels of 25 defects, was repeated in HSE06 in a cell about twice as large, at one k-point. In gaps over 2 eV the levels moved by 0.3% of the gap on average, the relaxation energies by 1.5% of their mean and the barriers by 5% of theirs. In narrower gaps those were 1.3%, 7% and 27%, the last mostly in a few cases. Cross-sections typically moved under twofold, but at worst by over 10⁵ (in Ge). By the later, fuller set of those repeats, about one in nine distances between the minima, and one in seven Huang–Rhys factors, moved by 10% or more. Searching 26 crossings in all coordinates changed their barriers by about 20% of their mean, and lowered 5 by over 0.1 eV. In a small cell, VASP's HSE06 repeated 172 sums of the two relaxation energies to 0.3% of their mean in the wider gaps, and to 0.5% in the narrower. In one more it ended in another electronic state, and was 55% higher. A barrier that rests on an extended curve is rough. Searching 47 defects again, with three times the random moves, found a state that was over 0.1 eV lower at 5 of their 154 stable charges (3%), all in oxides.", "definitions": "Q is the mass-weighted distance along the straight line from the higher charge's minimum (x = 0) to the lower's (x = 1). A charge's relaxation energy is its energy at the other's structure above its own minimum. Its phonon energy is from the cell's curvature along Q about that minimum, and its Huang–Rhys factor counts the phonons in its relaxation. A barrier on the curves is the least classical energy at which the two states meet, with the carrier at its band's edge. Tunnelling or a crossing off the line can make a real activation energy far lower, and a repulsive centre's field adds to it. Marcus's is (released − λ)²/4λ, for the mean relaxation energy λ, where the two are within twofold. A capture is inverted if it releases more than the final charge's relaxation energy. Light's energies are vertical ones, between the level and that band's edge. They're given where they lie in the gap and both charges keep the carrier on the defect, and don't show that it glows. A width is at half height, for a Gaussian. It takes one vibration along the line for all those in the cell, and so is narrower than they would give wherever soft and stiff ones both take part. A cross-section is for direct capture by many phonons alone, into one final structure, and is the coefficient over √(3kT/m), with the density-of-states mass. It leaves out capture through excited or hydrogen-like states, other vibrations, Auger capture and light, so a real one can be far larger. The carrier is taken to be in its band, though many oxides trap holes by themselves. A host's atom between the sites, with an empty site beside it, has sometimes just swung aside by about 1 Å, with its bonds whole. A small v is a vacancy.", "notes_with_values_in_HSE06_unless_they_name_another_method": ["Some of these results are doubtful; see the notes after them."], "band_gap_eV": {"HSE06": 1.35, "DD-r²SCAN": 1.48, "HISS": 1.73, "r²SCAN": 1.03}, "level_above_valence_band_eV": {"HSE06": 0.79, "DD-r²SCAN": 0.94, "HISS": 0.68, "r²SCAN": 0.85}, "distance_between_the_minima_u½Å": {"HSE06": 2.59, "DD-r²SCAN": 2.84, "HISS": 2.45, "r²SCAN": 2.61}, "longest_move_of_an_atom_Å": {"HSE06": 0.14, "DD-r²SCAN": 0.13, "HISS": 0.13, "r²SCAN": 0.12}, "part_of_each_relaxation_energy_from_ions_beyond_the_cell_eV": 0.03, "states": [{"charge": 0, "net_spin_μB": 3, "structure_in_HSE06": "One Cr lies on a 4-fold site of In, with 4 P at 2.41 to 2.43 Å.", "relaxation_energy_eV": {"HSE06": 0.2, "DD-r²SCAN": 0.19, "HISS": 0.22, "r²SCAN": 0.16}, "phonon_energy_meV": {"HSE06": 14, "DD-r²SCAN": 13, "HISS": 16, "r²SCAN": 13}, "Huang_Rhys_factor": {"HSE06": 12.0, "DD-r²SCAN": 13.0, "HISS": 12.0, "r²SCAN": 11.0}}, {"charge": -1, "net_spin_μB": 4, "structure_in_HSE06": "One Cr lies on a 4-fold site of In, with 4 P at 2.46 to 2.48 Å.", "relaxation_energy_eV": {"HSE06": 0.19, "DD-r²SCAN": 0.18, "HISS": 0.22, "r²SCAN": 0.16}, "phonon_energy_meV": {"HSE06": 15, "DD-r²SCAN": 13, "HISS": 17, "r²SCAN": 13}, "Huang_Rhys_factor": {"HSE06": 12.0, "DD-r²SCAN": 13.0, "HISS": 12.0, "r²SCAN": 11.0}}], "electron_capture": {"reaction": "Cr_In(0) + e⁻ → Cr_In(-1)", "centre": "neutral", "energy_released_eV": {"HSE06": 0.56, "DD-r²SCAN": 0.54, "HISS": 1.04, "r²SCAN": 0.18}, "barrier_rests_on_an_extended_curve_in": "HSE06, DD-r²SCAN, HISS and r²SCAN", "barrier_on_the_curves_eV": {"HSE06": 0.18, "DD-r²SCAN": 0.19, "HISS": 0.75, "r²SCAN": 0.0}, "Marcus's_barrier_eV": {"HSE06": 0.18, "DD-r²SCAN": 0.17, "HISS": 0.78, "r²SCAN": 0.0}, "emitted_light_eV": {"HSE06": 0.37, "DD-r²SCAN": 0.36, "HISS": 0.82}, "its_width_at_0_K_eV": {"HSE06": 0.14, "DD-r²SCAN": 0.13, "HISS": 0.15}, "absorbed_light_that_frees_the_carrier_eV": {"HSE06": 0.76, "DD-r²SCAN": 0.73, "HISS": 1.26, "r²SCAN": 0.34}, "doubts_on_the_cross_section": "The coupling along the line is very weak, as it is where symmetry forbids it, so other vibrations, or a band just past the edge, may carry the capture. The coupling is that of one of several orbitals of nearly the same energy, so the carrier's own may differ.", "direct_multiphonon_cross_section_at_300_K_cm²": {"HSE06": 5.1e-22, "DD-r²SCAN": 4.8e-22, "HISS": "under 1e-24", "r²SCAN": 8.3e-20}, "in_HSE06": {"coupling_eV_per_u½Å": 0.0, "coupling_taken_at": "Cr_In(-1)", "Sommerfeld_factor_at_300_K": 1.0, "coefficient_at_300_K_cm³_per_s": 2.1e-14, "cross_section_cm²": {"150 K": 3.6e-23, "450 K": 2e-21}, "its_activation_energy_near_300_K_eV": 0.1}}, "hole_capture": {"reaction": "Cr_In(-1) + h⁺ → Cr_In(0)", "centre": "attractive", "energy_released_eV": {"HSE06": 0.79, "DD-r²SCAN": 0.94, "HISS": 0.68, "r²SCAN": 0.85}, "barrier_rests_on_an_extended_curve_in": "HSE06, DD-r²SCAN, HISS and r²SCAN", "barrier_on_the_curves_eV": {"HSE06": 0.47, "DD-r²SCAN": 0.93, "HISS": 0.28, "r²SCAN": 0.77}, "Marcus's_barrier_eV": {"HSE06": 0.45, "DD-r²SCAN": 0.78, "HISS": 0.25, "r²SCAN": 0.75}, "emitted_light_eV": {"HSE06": 0.59, "DD-r²SCAN": 0.75, "HISS": 0.47, "r²SCAN": 0.69}, "its_width_at_0_K_eV": {"HSE06": 0.14, "DD-r²SCAN": 0.13, "HISS": 0.15, "r²SCAN": 0.13}, "absorbed_light_that_frees_the_carrier_eV": {"HSE06": 0.98, "DD-r²SCAN": 1.12, "HISS": 0.91, "r²SCAN": 1.01}, "doubts_on_the_cross_section": "In HSE06 the capture releases over three times its relaxation energy, where one vibration gives far too little, and other routes usually take over. An attractive centre often captures much faster through its hydrogen-like states.", "direct_multiphonon_cross_section_at_300_K_cm²": {"HSE06": 1.3e-19, "DD-r²SCAN": 8.9e-24, "HISS": 1.9e-17, "r²SCAN": 1.9e-22}, "its_range_among_the_hybrids_in_decades": 6.3, "in_HSE06": {"coupling_eV_per_u½Å": 0.0087, "coupling_taken_at": "Cr_In(0)", "Sommerfeld_factor_at_300_K": 5.4, "coefficient_at_300_K_cm³_per_s": 1.8e-12, "cross_section_cm²": {"150 K": 9.2e-22, "450 K": 2.8e-18}, "its_activation_energy_near_300_K_eV": 0.2}}, "agreement_between_methods": {"the_level_lies": {"in the gap's upper half": "HSE06, DD-r²SCAN and r²SCAN", "in the gap's lower half": "HISS"}, "the_lower_barrier_on_the_curves_is": {"the electron's": "HSE06, DD-r²SCAN and r²SCAN", "the hole's": "HISS"}, "the_electron's_capture_is": {"inverted": "HSE06, DD-r²SCAN, HISS and r²SCAN"}, "the_hole's_capture_is": {"inverted": "HSE06, DD-r²SCAN, HISS and r²SCAN"}, "range_of_λ_among_the_hybrids_as_percent_of_its_mean": 17}, "atoms_in_HSE06": {"orbital_that_takes_the_carrier": "By Löwdin's projections at x = 0.5 and one k-point, which can make like atoms differ, it has 46% on Cr1 (mostly d), 14% on P2 (mostly p) and 14% on P3 (mostly p), and 4% on the half of the atoms that is furthest from the defect.", "bonds_and_near_distances_that_change_most_Å_from_0_to_-1": ["In1–P2 2.587 → 2.523", "In2–P3 2.587 → 2.523", "P2–Cr1 2.414 → 2.469", "P3–Cr1 2.414 → 2.469", "P1–Cr1 2.409 → 2.459", "P4–Cr1 2.432 → 2.480"], "columns": "atom | place at x = 0, in Å from the defect's middle | move to x = 1, in Å | moments at x = 0 and 1, in μB | Bader charges likewise", "nearest_atoms": ["Cr1 | 0.00 0.00 0.00 | 0.01 -0.01 0.09 | 3.20 3.65 | 1.15 1.06", "P1 | 1.46 -1.46 -1.24 | 0.01 -0.01 -0.03 | -0.04 0.02 | -1.03 -1.04", "P2 | 1.40 1.33 1.45 | 0.08 0.11 -0.01 | -0.08 0.03 | -0.99 -1.05", "P3 | -1.33 -1.40 1.45 | -0.10 -0.09 -0.01 | -0.08 0.03 | -0.98 -1.05", "P4 | -1.45 1.45 -1.30 | 0.01 -0.01 0.01 | 0.01 0.03 | -1.09 -1.05", "In1 | 2.92 2.90 0.07 | 0.05 0.06 0.02 | 0.00 0.02 | 0.98 0.98", "In2 | -2.90 -2.92 0.07 | -0.06 -0.06 0.02 | 0.00 0.02 | 0.98 0.98"]}, "curves_in_HSE06": {"columns": "x | Q in u½Å | the cell's energy in eV above its own minimum, of Cr_In(0) | of Cr_In(-1). Brackets mark a point that the curve leaves out, as one charge's electrons are changing their state there or before it, and a dash one that wasn't obtained.", "points": ["-4.10 | -10.62 | 2.575 | –", "-2.96 | -7.68 | 1.389 | –", "-1.92 | -4.97 | 0.593 | –", "-0.92 | -2.38 | 0.138 | (0.519)", "0.00 | 0.00 | 0.000 | 0.166", "0.25 | 0.65 | 0.010 | 0.094", "0.50 | 1.30 | 0.042 | 0.042", "0.75 | 1.94 | 0.094 | 0.011", "1.00 | 2.59 | 0.167 | 0.000", "1.91 | 4.95 | (0.486) | 0.146", "2.83 | 7.35 | – | 0.610", "3.75 | 9.73 | – | 1.407", "4.71 | 12.21 | – | 2.605"]}, "host_crystal": {"primitive_cell_Å": ["2.9534 -2.9534 0.0000", "-2.9534 0.0000 -2.9533", "2.9534 2.9534 0.0000"], "supercell_matrix": [[-3, -6, -3], [-3, 0, 3], [-3, 0, -3]], "nearest_image_Å": 17.7, "means_over_directions_in_r²SCAN": {"optical_permittivity": 9.74, "static_permittivity": 12.7, "mean_longitudinal_optical_phonon_meV": 42}, "masses_of_one_band_and_valley_in_HSE06": {"electron": {"density_of_states": 0.081, "harmonic_mean": 0.081}, "hole": {"density_of_states": 0.68, "harmonic_mean": 0.17}}}, "notes_on_the_results": {"notes_with_values_in_HSE06_unless_they_name_another_method": ["In this host bonds that should be equal can come out slightly unequal. "]}, "run_times": ["HSE06 relaxation and search for lower electronic states in our DFT code, 3 runs (216 atoms): 101 to 117 s each on one H100.", "HSE06 in our DFT code: both charges' relaxations, the points of both curves, and the searches for lower electronic states (216 atoms): 905 s on one H100.", "HSE06 relaxation of the perfect supercell, and band edges in the primitive cell, in our DFT code (216 atoms): 15 s on one H100.", "HSE06 electron–phonon couplings with the band edges in our DFT code (216 atoms): 493 s on one H100.", "DD-r²SCAN in our DFT code: both charges' relaxations, the points of both curves, and the searches for lower electronic states (216 atoms): 1,346 s on one H100.", "DD-r²SCAN relaxation of the perfect supercell, and band edges in the primitive cell, in our DFT code (216 atoms): 17 s on one H100.", "HISS in our DFT code: both charges' relaxations, the points of both curves, and the searches for lower electronic states (216 atoms): 1,021 s on one H100.", "HISS relaxation of the perfect supercell, and band edges in the primitive cell, in our DFT code (216 atoms): 44 s on one H100.", "r²SCAN in our DFT code: both charges' relaxations, the points of both curves, and the searches for lower electronic states (216 atoms): 4,176 s on 32 vCPUs (AMD EPYC).", "r²SCAN relaxation of the perfect supercell, and band edges in the primitive cell, in our DFT code (216 atoms): 219 s on 32 vCPUs (Intel Xeon)."]}